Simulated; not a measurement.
{"formula": "Cr3C2", "space_group": "Pnma", "property": "electric field gradients and quadrupole couplings", "method": {"name": "r²SCAN", "program": "dft", "known_error": "In our tests on 74 crystals, none a known magnet or with a U, 83 quadrupole couplings lay typically 10% from the measured ones, but small ones can be far off, and in four salts with nearly degenerate d orbitals Fe's Mössbauer splittings were mostly 1.6 to 3 times too large."}, "notes": ["The gradients are for atoms at rest. Vzz is the tensor's principal value of largest size. A coupling is the size of eQVzz/h, for the isotope's tabulated quadrupole moment Q (Stone, IAEA, INDC(NDS)-0833, 2021). A site's number counts its element's sites in the structure's order.", "The gradients are those of the magnetic state, whose order, uneven filling of the orbitals or slight distortion can give a site a gradient or an asymmetry that the structure's symmetry forbids. Where it makes a site's atoms differ, the largest is given. An NQR line leaves out the hyperfine field of that order, which would split it.", "The remaining notes are on the crystal's structure and ground state.", "A crystal with this formula and space group has been made, but this one began from another, predicted structure, and needn't have the same arrangement of atoms.", "r²SCAN puts the magnetic metals Cr, Fe and Co too low in energy beside many of their compounds, so one that has been made can seem unstable, most of all where that element is among its competing phases.", "r²SCAN can give a metal moments that are too large, or that the real one lacks, and can choose the wrong order."], "caution": "Some of these results are doubtful; see the notes after them.", "values": {"sites": {"Cr1": {"Vzz_1e21_V_per_m2": 0.59, "asymmetry": 0.52, "Vzz_axis": "at 89° to its shortest bond (to C)", "isotope": "53Cr", "quadrupole_coupling_size_MHz": 2.14, "highest_NQR_line_MHz": 1.12}, "Cr2": {"Vzz_1e21_V_per_m2": -2.89, "asymmetry": 0.99, "isotope": "53Cr", "quadrupole_coupling_size_MHz": 10.5, "highest_NQR_line_MHz": 6.04}, "Cr3": {"Vzz_1e21_V_per_m2": 3.52, "asymmetry": 0.79, "Vzz_axis": "along b", "isotope": "53Cr", "quadrupole_coupling_size_MHz": 12.8, "highest_NQR_line_MHz": 7.01}, "C1": {"Vzz_1e21_V_per_m2": 0.98, "asymmetry": 0.03}, "C2": {"Vzz_1e21_V_per_m2": 0.37, "asymmetry": 0.32}}}, "structure": {"cell": {"a": 8.005, "b": 2.786, "c": 7.992}, "sites": [["Cr", "4c", 0.0608, 0.25, 0.135], ["Cr", "4c", 0.2081, 0.25, 0.8174], ["Cr", "4c", 0.3846, 0.25, 0.0697], ["C", "4c", 0.3104, 0.25, 0.4984], ["C", "4c", 0.4673, 0.25, 0.8257]], "relaxed_in": "r²SCAN", "starting_structure": "a calculated one from the Alexandria database"}, "ground_state": {"method": "r²SCAN", "program": "dft", "energy_above_hull_meV_per_atom": 16, "magnetic_order": "antiferromagnetic"}, "notes_on_the_results": {"notes": ["By Löwdin's projections, Cr1's d orbitals hold 5.08 electrons, and dxy + dx²−y² − (dxz + dyz)/2 − dz² is −0.19, with z along the axis of Vzz; Cr2's d orbitals hold 5.01 electrons, and dxy + dx²−y² − (dxz + dyz)/2 − dz² is −0.08, with z along the axis of Vzz; Cr3's d orbitals hold 5.06 electrons, and dxy + dx²−y² − (dxz + dyz)/2 − dz² is +0.12, with z along the axis of Vzz. These counts move charge from anions to cations, so they compare only between sites with like neighbours, and to about 0.03 electron. A positive imbalance makes Vzz more positive, but uneven p orbitals, which aren't counted, often outweigh it.", "At C1 and C2, a coarser mesh of k-points may change the gradient by up to a quarter, or by 0.04 × 10²¹ V/m² where it is small.", "Where the asymmetry is near 1, Vzz's sign and axis say little.", "The remaining notes are on the crystal's structure and ground state.", "The crystal lies 16 meV per atom above another structure of this formula, a measured one (COD 9009906) in space group Pnma too but with its atoms arranged differently."]}, "run_times": {"this_property": ["r²SCAN single point with electric field gradients, 2 runs (20 atoms, spin-polarised): 1.8 min (500 k-points) and 3.5 min (1,020 k-points) on 16 vCPUs (AMD EPYC).", "r²SCAN single point (20 atoms, 500 k-points, spin-polarised): 2.4 min on 16 vCPUs (AMD EPYC).", "Together these used 2.0 vCPU-hours."]}}